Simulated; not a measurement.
{"formula": "Cs3CdBr5", "space_group": "I4/mcm", "property": "dielectric response", "method": {"name": "r²SCAN perturbation theory for the field, and r²SCAN+rVV10 finite displacements for the vibrations, at 0 K", "program": "dft", "known_error": "In our tests against measurements, in r²SCAN, electronic permittivities of main-group and closed-shell compounds were typically 4% too high (65 crystals), and static ones under 20 were 4% off (85, mostly measured at room temperature)."}, "notes": ["The indices and the reflectance, at normal incidence, hold well below the gap and above the vibrations, and the polarisability is by Clausius and Mossotti's relation. A single permittivity is a mean over directions, and the single index and the reflectance follow from the mean electronic permittivity. The principal indices are listed lowest first, and the birefringence is their spread.", "Tensors have x along a and y in the plane of a and b, and a Born tensor is that of the atom at its site's listed position, with a row for each direction of the field. An element's sites are numbered in the structure's order.", "The listed frequencies are harmonic, at Γ and transverse, with each degenerate set given once. Stability away from Γ wasn't calculated.", "The remaining notes are on the crystal's structure and ground state.", "The gap of a halide in r²SCAN+rVV10 is typically 25 to 35% too narrow, by our tests."], "structure": {"cell": {"a": 9.419, "c": 15.826}, "sites": [["Cs", "4a", 0, 0, 0.25], ["Cs", "8h", 0.1526, 0.6526, 0], ["Cd", "4b", 0, 0.5, 0.25], ["Br", "4c", 0, 0, 0], ["Br", "16l", 0.155, 0.655, 0.3489]], "relaxed_in": "r²SCAN+rVV10", "starting_structure": "a measured one from the Crystallography Open Database"}, "values": {"static_permittivity": 6.61, "electronic_permittivity": 2.9, "ionic_permittivity": 3.71, "refractive_index": 1.7, "principal_refractive_indices": [1.7, 1.7, 1.71], "birefringence": 0.01, "reflectance_below_the_gap": 0.068, "electronic_polarisability_Å3_per_formula_unit": 32.5, "static_permittivity_tensor": [[5.88, 0, 0], [0, 5.88, 0], [0, 0, 8.07]], "electronic_permittivity_tensor": [[2.89, 0, 0], [0, 2.89, 0], [0, 0, 2.92]], "born_charges_e": [{"site": "Cs1", "mean": 1.29, "tensor": [[1.3, 0, 0], [0, 1.3, 0], [0, 0, 1.27]]}, {"site": "Cs2", "mean": 1.28, "tensor": [[1.3, -0.02, 0], [-0.02, 1.3, 0], [0, 0, 1.26]]}, {"site": "Cd", "mean": 1.96, "tensor": [[1.88, 0, 0], [0, 1.88, 0], [0, 0, 2.11]]}, {"site": "Br1", "mean": -1.29, "tensor": [[-1.34, 0.09, 0], [-0.09, -1.34, 0], [0, 0, -1.19]]}, {"site": "Br2", "mean": -1.13, "tensor": [[-1.11, -0.24, -0.22], [-0.24, -1.11, -0.22], [-0.23, -0.23, -1.18]]}], "infrared_active_frequencies_cm-1": [32, 34, 45, 45, 50, 64, 67, 68, 79, 85, 89, 186, 195], "permittivity_that_each_adds": [0.04, 0.83, 0.19, 0.14, 0.0, 1.18, 0.52, 0.07, 0.07, 0.0, 0.38, 0.18, 0.1], "other_optical_frequencies_cm-1": [22, 34, 36, 41, 42, 43, 43, 45, 49, 54, 59, 65, 65, 66, 69, 69, 77, 79, 79, 85, 173, 174, 187, 194], "highest_polar_longitudinal_frequency_cm-1": 206}, "ground_state": {"method": "r²SCAN+rVV10", "program": "dft", "energy_above_hull_meV_per_atom": 12, "magnetic_order": "none"}, "notes_on_the_results": {"notes": ["Of the 3.71 that the ions add to the mean permittivity, 1.18 comes from the vibration at 64 cm⁻¹ (kinetic energy 74% Br and 21% Cs), 0.83 from that at 34 cm⁻¹ (69% Cs and 29% Br) and 0.52 from that at 67 cm⁻¹ (79% Br and 15% Cs). The polar vibrations' mean frequency, weighted by what each adds and taken over inverse squares, is 51 cm⁻¹.", "The lowest optical vibration's kinetic energy is 40% Br, 30% Cs and 29% Cd, and the highest one's 57% Br and 43% Cd.", "The structure's symmetry forbids piezoelectricity."]}, "run_times": {"this_property": ["r²SCAN+rVV10 finite-difference Γ-point phonons with their ground state (18 atoms, 16 k-points): 32 s on 16 vCPUs (AMD EPYC).", "r²SCAN DFPT permittivity and Born charges with their ground state (18 atoms, 16 k-points, further k-points of its own for the field's response): 12 s on 16 vCPUs (AMD EPYC).", "Together these used 12 vCPU-minutes."]}}